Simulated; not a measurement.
{"defect": "Ti in place of Si", "place": "2.6 Å from the electrode's outer plane at interface 1", "stack": "amorphous SiO₂ between Ru(0001) electrodes with 1.1 more O per nm²", "series": ["Ti in place of the oxide's cation, in a stack of amorphous SiO₂ between Ru(0001) electrodes with 1.1 more O per nm², by its depth", "Impurities in place of the oxide's cation at interface 1, in a stack of amorphous SiO₂ between Ru(0001) electrodes with 1.1 more O per nm², by the element", "Ti in place of the oxide's cation at the interface, for amorphous SiO₂ between electrodes, by the electrode"], "model": "The clean cell has 185 atoms and an area of 95 Å², with sides of 9.8 and 9.8 Å. It repeats the electrode and the oxide with no vacuum, so it's a shorted capacitor with two interfaces, whose outer planes of metal are 21.1 Å apart. The electrode is 5 atomic planes of hcp Ru(0001). It has r²SCAN's lattice. The oxide has 1 O atom beyond its formula for each interface. The learned potential PET-MAD melted the oxide and cooled it over 19 ps to its bulk's density, with springs that kept the electrode whole, the silica fully bonded and the layers from mixing. r²SCAN took the lowest of 2 such stacks, tried 14 local disturbances on it (none of the last round lowered it by over 0.06 eV), and relaxed its atoms and period. A later switch of two bonds lowered it by 0.7 eV, and is included. It is one model, and a real interface has many structures. A barrier comes from a straight line through the oxide's inner potentials, extended towards the metal, though in a glass they can bend. ", "method": "Plane-wave PAW DFT, with waves that fade out about a cutoff of 510 eV and end at 561, a shifted 2×2×1 k-mesh and 0.2 eV of Gaussian smearing, extrapolated to none. The meta-GGA r²SCAN relaxed all the atoms. The screened hybrid HSE06, the meta-GGA LAK and the GGA PBEsol are single points on its structures. Each functional's last run had a search for lower electronic states, and a free spin unless a note says otherwise. A hybrid gives the oxide the widest gap of these, and is the least suited to the metal. The learned potential PET-MAD relaxed 15 starts at this site. r²SCAN relaxed 3 of the resulting forms. Before r²SCAN's lowest form was chosen, another learned potential relaxed 64 distortions of the best so far, and r²SCAN relaxed 3 of the new forms that it gave. The lattice is the clean stack's. Every formation energy includes r²SCAN's step to a 4×4×1 mesh, which is −0.02 eV. The oxide's band edges are its bulk's in the same functional, lined up by the potential at its inner atoms. A glass's lie in the tails of its bands. The cell is neutral, so any charge on the defect comes from the electrodes, whose Fermi level sets it. Every value is for this cell's 10.5 × 10¹³ defects per cm², with no correction to a lone defect. Inside the oxide that density favours smaller charges, lowers a positive defect's levels and raises a negative one's. No value has vibrations or temperature.", "known_errors": "Against 10 measured barriers for electrons, in stacks with stoichiometric interfaces, HSE06 was 1.34 eV off on average (42% of their size), mostly too low. That failed our check, as it did no better between like cases than predicting no change. Against 8 measured barriers for electrons, in stacks with oxidised interfaces, HSE06 was 0.80 eV off on average (25% of their size), mostly too low. That failed our check, as it did no better between like cases than predicting no change. A defect's shift of the barrier had the measured sign in 9 of 9 cases in HSE06, as a median over sites, though 7 of those medians were under 0.1 eV. No formation energy or size of a shift was checked. Where this model's barriers differ from a real gate's, a defect inside the oxide can take another charge there, and its energy differs by about its charge times that. In r²SCAN, doubling the cell's area (at one k-point) lowered the formation energies of charged defects inside the oxide by 0.07 to 0.21 eV in HfO₂ (four cases, averaging 3.5% of their mean size) and by 0.4 to 0.5 eV in SiO₂ (three, 23%). It moved two in amorphous Al₂O₃ by −0.1 and +0.7 eV, the second of which had rebuilt the small cell's glass, and two at an interface by up to 0.06 eV. A harder search, from other random starts, agreed within 0.02 eV in 22 of 23 sampled cases, and lowered one O vacancy in a glass by 1.4 eV (23%). Both used only PET-MAD. Further starts from another learned potential lowered 5 of 50 cases by over 0.1 eV, by a median of 0.4 eV (19%) and up to 4.8, and the method says whether this case had those. No search annealed, so a lower form can still be missed, above all in a glass.", "notes": ["The barrier's shift is this form's, and not the defect's in general. In r²SCAN another form is 0.10 eV higher, and at this cell's density shifts it by +0.09 eV instead of +0.24.", "With a free spin HSE06 makes a false magnet of this electrode (0.32 μB on its average atom), so its values here have no spin."], "conventions": "A formation energy exchanges atoms with hcp Ti and Si. A solid element has its r²SCAN structure and no spin, and a hybrid's energy for a metal is a doubtful zero. Edges and peaks count from the Fermi level, and the near atoms' places from the defect, with z rising through the oxide from interface 1 to 2. The barrier runs from the Fermi level to the oxide's conduction edge. The bands' shift fades towards a far electrode because the two are shorted. The barrier's shift follows that of the bands back to the nearer interface, and a positive one raises the electrode's effective work function. A peak is one in the density of Kohn–Sham states on the oxide's atoms near the defect, between −5 and +2.8 eV, and isn't a charge transition level. An orbital of both spins that lay wholly on those atoms would count as two states.", "the_site_in_the_clean_stack_in_r²SCAN": [{"atom": "Si127", "bonds_angstrom": ["O 1.61", "O 1.62", "O 1.64", "O 1.65"], "bader_charge": 3.34}], "formation_energy_eV": {"HSE06": -1.19, "LAK": -1.06, "r²SCAN": -1.05, "PBEsol": -1.04}, "electron_barrier_of_the_clean_interface_eV": {"HSE06": 3.34, "LAK": 2.76, "r²SCAN": 3.07, "PBEsol": 2.79}, "shift_of_that_barrier_eV": {"HSE06": 0.24, "LAK": 0.24, "r²SCAN": 0.24, "PBEsol": 0.23}, "agreement_of_the_functionals": {"formation_energy": "the same sign in all, with a spread of 0.15 eV, or 14% of its mean size", "shift_of_the_barrier": "the same sign in all, with a spread of 0.01 eV, or 4% of its mean size"}, "relaxed_structure": {"r²SCAN": {"bonds_angstrom": {"Ti186": {"O181": 1.77, "O184": 1.82, "O139": 1.85, "O165": 1.89}}, "new_bonds_between_host_atoms_angstrom": {"Ru73–O165": 2.23}, "largest_move_of_a_host_atom_angstrom": {"within 5 Å": 0.3, "beyond": 0.21}, "near_atoms_angstrom": {"Ti186": [0.0, 0.0, 0.0], "O181": [0.05, -1.63, -0.68], "O184": [-1.41, 0.05, 1.15], "O139": [1.64, 0.34, 0.77], "O165": [-0.51, 1.41, -1.15], "Ru70": [0.88, 1.1, -2.7], "Ru71": [0.14, -1.58, -2.64], "Ru74": [-1.7, 0.47, -2.68], "Si122": [2.38, 0.22, 2.19], "Si104": [-2.5, 0.76, 2.08], "O86": [1.2, 0.13, 3.3], "O113": [-2.64, 2.34, 1.63], "Ru67": [2.82, -0.88, -2.67], "Ru73": [-0.96, 2.99, -2.65], "O94": [-1.98, 0.68, 3.6], "O88": [3.43, -1.03, 2.21], "Ru75": [-2.51, -2.22, -2.67]}}}, "other_minima_without_the_electronic_search": {"r²SCAN": [{"eV_higher": 0.1, "bonded_to": "four O"}, {"eV_higher": 0.35, "bonded_to": "three O and one Ru"}, {"eV_higher": 0.4, "bonded_to": "three O and two Ru"}, {"eV_higher": 0.44, "bonded_to": "three O and one Ru"}]}, "electrons": {"HSE06": {"oxide_edges_nearest_the_defect_in_the_clean_stack_eV": {"valence": -4.13, "conduction": 3.34}, "those_edges_as_the_layer_of_defects_shifts_them_eV": {"valence": -3.96, "conduction": 3.51}, "peaks_that_it_adds_in_that_gap": "none found", "bader_electrons_gained_by_the_electrode": 0.01, "bader_charges": {"Ti186": 2.31, "O181": -1.05, "O184": -1.46, "O139": -1.48, "O165": -1.12}, "their_changes_from_the_clean_stack": {"O181": 0.35, "O184": 0.21, "O139": 0.2, "O165": 0.27}, "shift_of_the_oxide's_bands_eV_by_distance_from_that_interface": {"6 Å": 0.19, "9 Å": 0.14, "11 Å": 0.1, "14 Å": 0.05, "17 Å": 0.01}}, "LAK": {"oxide_edges_nearest_the_defect_in_the_clean_stack_eV": {"valence": -3.46, "conduction": 2.76}, "those_edges_as_the_layer_of_defects_shifts_them_eV": {"valence": -3.29, "conduction": 2.93}, "peaks_that_it_adds_in_that_gap": [{"eV": 2.4, "state": "empty", "states_on_the_near_atoms": 3.2, "mostly_on": ["Ti186"]}], "bader_electrons_gained_by_the_electrode": 0.0, "bader_charges": {"Ti186": 2.28, "O181": -1.06, "O184": -1.47, "O139": -1.49, "O165": -1.14}, "their_changes_from_the_clean_stack": {"O181": 0.37, "O184": 0.23, "O139": 0.21, "O165": 0.28}, "spin_on_the_near_atoms_muB": 0.0, "shift_of_the_oxide's_bands_eV_by_distance_from_that_interface": {"6 Å": 0.19, "9 Å": 0.14, "11 Å": 0.1, "14 Å": 0.05, "17 Å": 0.01}}, "r²SCAN": {"oxide_edges_nearest_the_defect_in_the_clean_stack_eV": {"valence": -3.3, "conduction": 3.06}, "those_edges_as_the_layer_of_defects_shifts_them_eV": {"valence": -3.13, "conduction": 3.24}, "peaks_that_it_adds_in_that_gap": [{"eV": 2.35, "state": "empty", "states_on_the_near_atoms": 3.2, "mostly_on": ["Ti186"]}], "bader_electrons_gained_by_the_electrode": 0.01, "bader_charges": {"Ti186": 2.24, "O181": -1.02, "O184": -1.45, "O139": -1.47, "O165": -1.09}, "their_changes_from_the_clean_stack": {"O181": 0.37, "O184": 0.23, "O139": 0.22, "O165": 0.29}, "spin_on_the_near_atoms_muB": 0.0, "shift_of_the_oxide's_bands_eV_by_distance_from_that_interface": {"6 Å": 0.19, "9 Å": 0.14, "11 Å": 0.1, "14 Å": 0.05, "17 Å": 0.01}}, "PBEsol": {"oxide_edges_nearest_the_defect_in_the_clean_stack_eV": {"valence": -2.85, "conduction": 2.78}, "those_edges_as_the_layer_of_defects_shifts_them_eV": {"valence": -2.68, "conduction": 2.95}, "peaks_that_it_adds_in_that_gap": [{"eV": 2.24, "state": "empty", "states_on_the_near_atoms": 3.1, "mostly_on": ["Ti186"]}], "bader_electrons_gained_by_the_electrode": 0.0, "bader_charges": {"Ti186": 2.13, "O181": -0.96, "O184": -1.39, "O139": -1.42, "O165": -1.03}, "their_changes_from_the_clean_stack": {"O181": 0.37, "O184": 0.24, "O139": 0.22, "O165": 0.29}, "spin_on_the_near_atoms_muB": 0.0, "shift_of_the_oxide's_bands_eV_by_distance_from_that_interface": {"6 Å": 0.18, "9 Å": 0.14, "11 Å": 0.1, "14 Å": 0.05, "17 Å": 0.01}}}, "run_times": ["search of the defect's forms with the learned potential PET-MAD (185 atoms): 191 s on 16 vCPUs (AMD EPYC).", "relaxation with r²SCAN, 7 runs (185 atoms): 163 to 914 s each on 16 vCPUs (AMD EPYC, AMD EPYC 9755, Intel Xeon).", "single point with r²SCAN, 4 runs (185 atoms): 195 to 1,197 s each on 16 vCPUs (AMD EPYC, AMD EPYC 9755, Intel Xeon).", "relaxations with a learned potential, and not DFT (185 atoms): 12 s on one shared H100.", "single point with HSE06 (185 atoms): 1,002 s on one H200.", "single point with HSE06, 2 runs (185 atoms): 47 s each on one H100.", "single point with LAK, 2 runs (185 atoms): 747 to 1,773 s each on 16 vCPUs (AMD EPYC, AMD EPYC 9755).", "single point with PBEsol, 2 runs (185 atoms): 274 to 340 s each on 16 vCPUs (AMD EPYC)."]}